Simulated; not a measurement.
{"formula": "Ca3In4Sn", "space_group": "Cmcm", "property": "electric field gradients and quadrupole couplings", "method": {"name": "r²SCAN", "program": "dft", "known_error": "In our tests on 74 crystals, 83 quadrupole couplings of various elements lay typically 10% from the measured ones, and within 25% four times in five, though small ones can be far off."}, "notes": ["The gradients are for atoms at rest. Vzz is the tensor's principal value of largest size. A coupling is the size of eQVzz/h, for the isotope's tabulated quadrupole moment Q (Stone, IAEA, INDC(NDS)-0833, 2021). A site's number counts its element's sites in the structure's order.", "Spin–orbit coupling is left out, which can move the gradients at and beside In and Sn. In our tests it moved some heavy elements' by next to nothing, and Bi's in Bi₂Se₃ by over half."], "caution": "Some of these results are doubtful; see the notes after them.", "values": {"sites": {"Ca1": {"Vzz_1e21_V_per_m2": 0.89, "asymmetry": 0.38, "isotope": "43Ca", "quadrupole_coupling_size_MHz": 0.879, "highest_NQR_line_MHz": 0.186}, "Ca2": {"Vzz_1e21_V_per_m2": 0.88, "asymmetry": 0.24, "isotope": "43Ca", "quadrupole_coupling_size_MHz": 0.865, "highest_NQR_line_MHz": 0.184}, "In1": {"Vzz_1e21_V_per_m2": -4.61, "asymmetry": 0.33, "Vzz_axis": "at 43° to its shortest bond (to In)", "isotope": "115In", "quadrupole_coupling_size_MHz": 86.0, "highest_NQR_line_MHz": 14.2}, "In2": {"Vzz_1e21_V_per_m2": 3.02, "asymmetry": 0.54, "Vzz_axis": "along c", "isotope": "115In", "quadrupole_coupling_size_MHz": 56.3, "highest_NQR_line_MHz": 9.17}, "Sn": {"Vzz_1e21_V_per_m2": -15.7, "asymmetry": 0.48}}}, "structure": {"cell": {"a": 4.961, "b": 11.413, "c": 15.96}, "sites": [["Ca", "4c", 0, 0.1435, 0.25], ["Ca", "8f", 0, 0.4103, 0.1107], ["In", "8f", 0, 0.1155, 0.0366], ["In", "8f", 0, 0.2931, 0.6028], ["Sn", "4c", 0, 0.8558, 0.25]], "relaxed_in": "r²SCAN", "starting_structure": "a calculated one, made by putting other elements into a structure from the Materials Project or the Crystallography Open Database and relaxing it with the learned potential PET-OMat"}, "ground_state": {"method": "r²SCAN", "program": "dft", "energy_above_hull_meV_per_atom": 48, "magnetic_order": "none"}, "notes_on_the_results": {"notes": ["By Löwdin's projections, In1's p orbital along the axis of Vzz holds 0.83 electrons, and the two across it 0.75 each on average; In2's p orbital along the axis of Vzz holds 0.74 electrons, and the two across it 0.81 each on average. These counts move charge from anions to cations, so they compare only between sites with like neighbours, and to about 0.03 electron. In our tests an imbalance of under 0.2 electron followed the gradient poorly.", "At Ca1, Ca2 and Sn, a coarser mesh of k-points may change the gradient by up to a quarter, or by 0.04 × 10²¹ V/m² where it is small."]}, "run_times": {"this_property": ["r²SCAN single point with electric field gradients, 2 runs (16 atoms): 17 s (240 k-points) and 25 s (480 k-points) on 16 vCPUs.", "r²SCAN single point (16 atoms, 240 k-points): 24 s on 16 vCPUs (AMD EPYC).", "Together these used 18 vCPU-minutes."]}}